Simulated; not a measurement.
{"formula": "MgNi2P2", "space_group": "I4/mmm", "property": "orbital make-up of the electronic states", "method": {"name": "r²SCAN, with Löwdin's projections of the states", "program": "our DFT code", "known_error": "In our tests on 61 crystals, our DFT code and VASP agreed within 0.05 eV on a centre and 1 point on a share nine times in ten, but another choice of orbitals often changes a share by 10 to 60% of itself, and typically moves a centre by 0.1 eV, or by 0.3 for an early metal's d and 0.7 for a metal's p."}, "notes": ["Our DFT code projects the states on free atoms' orbitals, made orthogonal by Löwdin's method, and our own script averages over energy, so counts and shares are approximate.", "A shell's centre is the mean energy of the middle 80% of its filled states, over all its element's atoms, and its marks are the means around their 10% and 90% points. Its count includes its share of the bonds, so a formally empty shell has one too.", "Energies are from the Fermi level, and states are counted down to −12 eV, or −17 for P 3p. A shell may have gaps between its marks, so its centre is a mean and needn't be a level. Weight in a distant band can pull a mark far out, and the centre too.", "Densities of states are of both spins, and are converged to about 5%, except beside narrow peaks and in dips. Those at the Fermi level are averaged over about 0.1 eV, so beside a steep edge they take in its tail.", "The rest of the states lies in shells that aren't named, such as most elements' outer s, or in no orbital, as between the atoms. Most metals' empty p shells aren't projected on, so their neighbours' counts and shares take in part of that weight."], "values": {"filled_shells": {"Ni 3d": {"electrons_per_atom": 8.9, "centre_eV": -2.68, "lower_mark_eV": -4.8, "upper_mark_eV": -1.0}, "P 3p": {"electrons_per_atom": 4.0, "centre_eV": -5.47, "lower_mark_eV": -8.6, "upper_mark_eV": -1.7}}, "states_at_the_fermi_level_per_eV_per_atom": 0.41, "mean_states_per_eV_per_atom_in_ranges_from_the_fermi_level": {"−1.5 to 0 eV": 0.57, "−0.3 to 0 eV": 0.45, "0 to 0.3 eV": 0.37, "0 to 1.5 eV": 0.24}, "shares_at_the_fermi_level_percent": {"Ni 3d": 53, "P 3p": 33, "the rest": 14}, "states_at_the_fermi_level_per_eV_per_atom_of_its_element": {"Ni 3d": 0.54, "P 3p": 0.34}}, "structure": {"cell": {"a": 3.817, "c": 8.996}, "sites": [["Mg", "2a", 0, 0, 0], ["Ni", "4d", 0, 0.5, 0.25], ["P", "4e", 0, 0, 0.3792]], "relaxed_in": "r²SCAN", "starting_structure": "a calculated one from the Alexandria database"}, "ground_state": {"method": "r²SCAN", "program": "our DFT code", "energy_above_hull_meV_per_atom": 22, "magnetic_order": "none"}, "notes_on_the_results": {"notes": ["Within 1.5 eV of the Fermi level the density of states, per eV and atom and averaged over about 0.1 eV, is highest (0.74) at −1.05 eV. Within 1.5 eV of the Fermi level it is lowest (0.18) at +1.35 eV."]}, "run_times": {"this_property": ["Our DFT code, r²SCAN single point with density of states (5 atoms, 10×10×10 k-mesh, 19×19×19 k-mesh for the density of states): 26 s on 4 vCPUs (AMD EPYC)."]}}